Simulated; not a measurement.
{"formula": "PbZrO3", "space_group": "Amm2", "property": "vacancy", "of": {"defect": "Zr vacancy", "charge": 0}, "method": {"name": "r²SCAN supercell, relaxed in a fixed cell", "program": "dft", "known_error": "In 25 pure metals the vacancy's energy was 0.3 eV from the measured one on average and up to 1.1 eV off, and five vacancies other than O's in compounds with a gap were 0.2 to 1.1 eV too low; no alloy or metallic compound was checked, and of magnetic compounds only two oxides, whose O vacancies were 0.3 and 0.9 eV too high."}, "notes": ["Only the neutral defect was calculated, though in a crystal with a gap a charged one may cost less.", "The values leave out spin–orbit coupling.", "The remaining notes are on the crystal's structure and ground state.", "A real form can lie above another if it is made at high pressure or temperature. DFT can also misrank two forms, as r²SCAN puts rutile above anatase, and hcp Co above bcc.", "The gap in r²SCAN is typically 20 to 30% too narrow, by our tests.", "With spin–orbit coupling a gap in r²SCAN is usually too narrow, so it needn't be nearer the real one than the gap without."], "caution": "Some of these results are doubtful; see the notes after them.", "values": {"formation_energy_with_its_atom_put_in_its_element_eV": null, "element_as": null, "change_of_net_moment_muB": null}, "structure": {"cell": {"a": 4.134, "b": 5.894, "c": 6.024}, "sites": [["Pb", "2a", 0, 0, 0], ["Zr", "2b", 0.5, 0, 0.4408], ["O", "2a", 0, 0, 0.389], ["O", "4e", 0.5, 0.2342, 0.1516]], "relaxed_in": "r²SCAN", "starting_structure": "a calculated one from the Materials Project"}, "ground_state": {"method": "r²SCAN", "program": "dft", "energy_above_hull_meV_per_atom": 41, "magnetic_order": "none"}, "notes_on_the_results": {"notes": ["Another defect let the crystal relax to a form that is 6 meV per atom lower, so the crystal is unstable at 0 K.", "Its energy isn't settled. Of the 17 atoms over 5.0 Å away, it moves 1 by more than the 0.5 Å that is allowed. The largest such move is Pb's 0.62 Å, so the supercell may be too small for it, or the crystal unstable. In a supercell of 60 atoms that repeats every 10.2 Å, the calculation gave 14.02 eV for the vacancy, against ω-Zr (space group P6/mmm, lower in r²SCAN than its usual form). The vacancy is set against the supercell relaxed without it, which lies 0.18 eV under the undistorted crystal. A lone vacancy's energy in this crystal may be very different, so nothing here counts as a value. A learned potential (PET-OMat) finds the crystal itself ready to distort, as DFT does, so DFT started from the undistorted crystal. There was no general search for other minima, and one may be lower. Six further starting structures for DFT had a new bond or two between the vacancy's anions. One of those gave the lowest form. Its lead over the other forms may include the crystal's own gain.", "The remaining notes are on the crystal's structure and ground state.", "Another structure of this formula, a measured one (COD 2003071) in space group Pbam, lies 8 meV per atom below the crystal."]}, "run_times": {"this_property": ["The learned potential PET-OMat, relaxations of a supercell with a vacancy (59 atoms, 1 defect position): 91 s on 16 vCPUs (Intel Xeon).", "r²SCAN relaxation in a fixed cell, 8 runs (8 k-points): from 66 s (60 atoms, 13 steps) to 2.4 min (59 atoms, 31 steps) on 16 vCPUs (AMD EPYC), summing to 13 min.", "r²SCAN single point, 17 runs: from 29 s (59 atoms, 8 k-points, spin-polarised) to 47 s (59 atoms, 3×3×3 k-mesh) on 16 vCPUs (AMD EPYC), summing to 9.9 min.", "r²SCAN single point, 2 runs (5 atoms): 4 s (96 k-points) and 12 s (324 k-points) on 4 vCPUs (Intel Xeon).", "Together these used 6.5 vCPU-hours.", "Its runs, timed or not, include those on the perfect crystal, but not any shared ones behind its element's energy."]}}